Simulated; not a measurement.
{"formula": "Mg3Sb2", "space_group": "P-3m1", "property": "surface energy and band edges", "of": {"face": "(0 0 0 1)", "termination": "Mg, with Sb at 1.00 Å beneath it as cut"}, "method": {"name": "r²SCAN+rVV10 on a slab, with HSE06 for the band edges that are marked so", "program": "dft", "known_error": "In our tests on ten faces, ionisation energies were on average 0.4 eV off in HSE06 and 0.8 in r²SCAN, and up to 1.1 and 1.7 too low (MgO), and seven faces' affinities 0.3 and 0.4 eV off on average, and up to 0.9 and 1.2; the surface energy is untested."}, "notes": ["The cut breaks 16.7 Mg–Mg (3.26 Å) and 11.1 Mg–Sb (2.93 Å) bonds per nm², for the two new faces together.", "The Mg–Mg pairs were taken for bonds by their distances alone. Here those atoms are at most weakly bonded to each other, so those pairs are better read as contacts.", "The slab is bare and stoichiometric. A learned potential (PET-OMat) chose its cut and starting positions, from which r²SCAN+rVV10 relaxed it, with its middle held. A reconstruction may have been missed.", "The remaining notes are on the crystal's structure and ground state.", "A real form can lie above another if it is made at high pressure or temperature. DFT can also misrank two forms, as r²SCAN puts rutile above anatase, and hcp Co above bcc.", "Without spin–orbit coupling, a narrow gap in r²SCAN+rVV10 of a compound of Sb, Te, Hg or Tl can be too wide as well as too narrow.", "With spin–orbit coupling a gap in r²SCAN+rVV10 is usually too narrow, so it needn't be nearer the real one than the gap without."], "caution": "The crystal's structure or ground state is in some doubt; see the notes after the results.", "structure": {"cell": {"a": 4.554, "c": 7.216}, "sites": [["Mg", "1a", 0, 0, 0], ["Mg", "2d", "1/3", "2/3", 0.3666], ["Sb", "2d", "1/3", "2/3", 0.7721]], "relaxed_in": "r²SCAN+rVV10", "starting_structure": "a measured one from the Crystallography Open Database", "slab": {"atoms": 15, "thickness_A": 21.6, "surface_cell": {"a": 4.55, "b": 4.55, "gamma": 120.0}}}, "values": {"surface_energy_J_per_m2": 0.7, "ionisation_energy_eV": 3.52, "electron_affinity_eV": 2.96, "ionisation_energy_hse06_eV": 3.56, "electron_affinity_hse06_eV": 2.94, "gap_at_face_eV": 0.56, "tensile_surface_stress_averaged_over_directions_N_per_m": 0.1, "outer_atoms_move_out_from_slab_middle_A": {"Mg": -0.22}}, "measured": ["Measured on Mg3Sb2 (P-3m1): electron affinity 3 eV.", "Measured on Mg3Sb2 (P-3m1): ionisation energy 3.8 eV (photoemission threshold)."], "ground_state": {"method": "r²SCAN+rVV10", "program": "dft", "energy_above_hull_meV_per_atom": 7, "magnetic_order": "none"}, "notes_on_the_results": {"notes": ["The values leave out spin–orbit coupling, which takes the crystal's gap from 0.56 to 0.44 eV, and can move both band edges.", "Another cut of this face gives 0.53 J/m².", "The remaining notes are on the crystal's structure and ground state.", "The crystal lies 7 meV per atom above another structure of this formula, one from the Materials Project in space group Ia-3."]}, "run_times": {"this_property": ["The learned potential PET-OMat, first guess at the structure, which DFT may not use (5 atoms): 13 s on 4 vCPUs (AMD EPYC).", "The learned potential PET-OMat, screening and relaxations of candidate slabs, 3 runs (at most 128 atoms): from 32 s (1 face) to 3.1 min (12 faces) on 16 vCPUs, summing to 4.8 min.", "r²SCAN+rVV10 relaxation in a fixed cell, 6 runs (cell with vacuum): from 8 s (15 atoms, 25 k-points, 2 steps) to 28 s (35 atoms, 15 k-points, 5 steps) on 16 vCPUs (AMD EPYC), summing to 1.9 min.", "r²SCAN+rVV10 relaxation in a fixed cell, 2 runs (cell with vacuum): 6 s (10 atoms, 25 k-points, 3 steps) and 19 s (20 atoms, 15 k-points, 5 steps) on 4 vCPUs (AMD EPYC 9R45).", "r²SCAN+rVV10 single point, 7 runs (cell with vacuum): from 9 s (25 atoms, 8 k-points) to 33 s (35 atoms, 28 k-points) on 16 vCPUs (AMD EPYC), summing to 2.5 min.", "r²SCAN+rVV10 single point, 9 runs: from 7 s (5 atoms, 280 k-points) to 33 s (20 atoms, 28 k-points, cell with vacuum) on 4 vCPUs, summing to 2.5 min.", "r²SCAN+rVV10 single point with band energies, 4 runs (cell with vacuum): from 11 s (15 atoms, 49 k-points, bands at 12 k-points) to 54 s (35 atoms, 28 k-points, bands at 29 k-points) on 16 vCPUs (AMD EPYC), summing to 2.5 min.", "r²SCAN+rVV10 single point with band energies, 2 runs (5 atoms, bands at 1 k-point): 7 s (144 k-points) and 7 s (196 k-points) on 4 vCPUs (AMD EPYC).", "HSE06 single point with band energies (5 atoms, 144 k-points, bands at 2 k-points): 11 s on 16 vCPUs (AMD EPYC).", "HSE06 single point, 4 runs (cell with vacuum): from 25 s (10 atoms, 16 k-points) to 18 min (25 atoms, 8 k-points) on 16 vCPUs (AMD EPYC), summing to 37 min.", "Together these used 13 vCPU-hours.", "These runs were for 4 cuts of its faces together."]}}